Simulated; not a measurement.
{"formula": "Ba2Ag3Zn2", "space_group": "Cmcm", "property": "Bader charges", "method": {"name": "r²SCAN, with Bader's analysis of the density", "program": "our DFT code", "known_error": "In our tests on over 100 crystals, our DFT code's and VASP's mean charges of an element differed by 0.01 e in the median, and by about 0.3 e at most, in perchlorates, where our DFT code's match a calculation with all the electrons."}, "notes": ["Sites are numbered by element in the order of the structure's list, and are given only where an element's atoms differ by 0.05 e or more.", "A Bader charge is not an oxidation state: in a salt it's usually smaller, and in an alloy it also counts how the atoms share the space.", "Our own script averages the atoms' charges, and gives any maximum of the density on a bond between two like atoms of a non-metal or metalloid to those atoms.", "Electrons between the atoms, as in an electride, count as an atom's unless the density has a maximum there."], "structure": {"cell": {"a": 4.653, "b": 20.65, "c": 7.741}, "sites": [["Ba", "4c", 0, 0.0587, 0.25], ["Ba", "4c", 0, 0.8338, 0.25], ["Ag", "4c", 0, 0.2186, 0.25], ["Ag", "8f", 0, 0.4367, 0.069], ["Zn", "8f", 0, 0.3164, 0.5786]], "relaxed_in": "r²SCAN", "starting_structure": "a calculated one from the Alexandria database"}, "values": {"mean_charges_e": {"Ba": 1.22, "Ag": -0.7, "Zn": -0.18}, "charges_of_unlike_sites_e": {"Ag1": -0.65, "Ag2": -0.72}, "mean_basin_volumes_Å3": {"Ba": 28.2, "Ag": 28.9, "Zn": 21.5}}, "ground_state": {"method": "r²SCAN", "program": "our DFT code", "energy_above_hull_meV_per_atom": 64, "magnetic_order": "none"}, "run_times": {"this_property": ["Our DFT code, r²SCAN single point with Bader charges (14 atoms, 288 k-points): 34 s on 16 vCPUs (Intel Xeon)."]}}